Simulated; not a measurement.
{"formula": "GdFeSb3", "space_group": "Pbcm", "property": "orbital make-up of the electronic states", "method": {"name": "r²SCAN, with Löwdin's projections of the states", "program": "our DFT code", "known_error": "In our tests on 61 crystals, our DFT code and VASP agreed within 0.05 eV on a centre and 1 point on a share nine times in ten, but another choice of orbitals often changes a share by 10 to 60% of itself, and typically moves a centre by 0.1 eV, or by 0.3 for an early metal's d and 0.7 for a metal's p."}, "notes": ["Our DFT code projects the states on free atoms' orbitals, made orthogonal by Löwdin's method, and our own script averages over energy, so counts and shares are approximate.", "A shell's centre is the mean energy of the middle 80% of its filled states, over all its element's atoms, and its marks are the means around their 10% and 90% points. Its count includes its share of the bonds, so a formally empty shell has one too.", "r²SCAN puts Gd's filled 4f states about 3 eV too high, and its empty ones too low.", "Energies are from the Fermi level, and states are counted down to −12 eV, or −17 for Gd 5d, Sb 5s and Sb 5p. A shell may have gaps between its marks, so its centre is a mean and needn't be a level. Weight in a distant band can pull a mark far out, and the centre too.", "Densities of states are of both spins, and are converged to about 5%, except beside narrow peaks and in dips. Those at the Fermi level are averaged over about 0.1 eV, so beside a steep edge they take in its tail.", "The rest of the states lies in shells that aren't named, such as most elements' outer s, or in no orbital, as between the atoms. Most metals' empty p shells aren't projected on, so their neighbours' counts and shares take in part of that weight.", "The d shell of Gd is wide enough to take in part of the neighbours' states, so its weight in the filled states and at the Fermi level can be too high.", "These states are calculated without spin–orbit coupling, which would split Gd 4f and Sb 5p.", "The remaining notes are on the crystal's structure and ground state.", "r²SCAN puts the magnetic metals Cr, Fe and Co too low in energy beside many of their compounds, so one that has been made can seem unstable, most of all where that element is among its competing phases.", "r²SCAN can give a metal moments that are too large, or that the real one lacks, and can choose the wrong order."], "values": {"filled_shells": {"Gd 5d": {"electrons_per_atom": 2.2, "centre_eV": -2.84, "lower_mark_eV": null, "upper_mark_eV": -0.7}, "Gd 4f": {"electrons_per_atom": 7.1, "centre_eV": -5.7, "lower_mark_eV": -5.8, "upper_mark_eV": -5.6}, "Fe 3d": {"electrons_per_atom": 6.8, "centre_eV": -2.66, "lower_mark_eV": -4.4, "upper_mark_eV": -0.7}, "Sb 5s": {"electrons_per_atom": 1.7, "centre_eV": -9.51, "lower_mark_eV": -11.5, "upper_mark_eV": -5.0}, "Sb 5p": {"electrons_per_atom": 3.5, "centre_eV": -3.1, "lower_mark_eV": -6.4, "upper_mark_eV": -0.9}}, "states_at_the_fermi_level_per_eV_per_atom": 0.37, "mean_states_per_eV_per_atom_in_ranges_from_the_fermi_level": {"−1.5 to 0 eV": 0.61, "−0.3 to 0 eV": 0.44, "0 to 0.3 eV": 0.37, "0 to 1.5 eV": 1.22}, "shares_at_the_fermi_level_percent": {"Fe 3d": 39, "Sb 5p": 37, "Gd 5d": 11, "Sb 5s": 5, "Gd 4f": 2, "the rest": 6}, "states_at_the_fermi_level_per_eV_per_atom_of_its_element": {"Gd 5d": 0.2, "Gd 4f": 0.039, "Fe 3d": 0.73, "Sb 5s": 0.028, "Sb 5p": 0.23}}, "structure": {"cell": {"a": 12.722, "b": 6.245, "c": 12.113}, "sites": [["Gd", "4c", 0.197, 0.25, 0], ["Gd", "4d", 0.1895, 0.7173, 0.25], ["Fe", "8e", 0.3987, 0.5493, 0.6454], ["Sb", "4c", 0.4687, 0.25, 0], ["Sb", "4c", 0.7281, 0.25, 0], ["Sb", "4d", 0.2723, 0.2248, 0.25], ["Sb", "4d", 0.4344, 0.5865, 0.25], ["Sb", "8e", 0.0032, 0.5143, 0.6234]], "relaxed_in": "r²SCAN", "starting_structure": "a measured one from the Crystallography Open Database"}, "ground_state": {"method": "r²SCAN", "program": "our DFT code", "energy_above_hull_meV_per_atom": 58, "magnetic_order": "antiferromagnetic"}, "notes_on_the_results": {"notes": ["Part of Gd 5d lies far down, among the s bands, which pull its lower mark down to −8.7 eV, so that isn't given as a value.", "Within 1.5 eV of the Fermi level the density of states, per eV and atom and averaged over about 0.1 eV, is highest (4.54) at +1.40 eV. Within 1.5 eV of the Fermi level it is lowest (0.36) at +0.15 eV."]}, "run_times": {"this_property": ["Our DFT code, r²SCAN single point with density of states, with its SCF unconverged (80 atoms, 54 k-points, 198-point k-mesh for the density of states, spin-polarised): 49 min on 32 vCPUs (Intel Xeon).", "Our DFT code, r²SCAN single point with density of states (80 atoms, 54 k-points, 198-point k-mesh for the density of states, spin-polarised): 3.2 h on 32 vCPUs (Intel Xeon).", "Together these used 128 vCPU-hours."]}}